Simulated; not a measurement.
{"formula": "SrHfO3", "space_group": "Pnma", "property": "point defect", "of": {"defect": "N on O's site", "site": ["O", "8d", 0.2176, 0.5365, 0.7175]}, "method": {"name": "HSE06 supercell at one k-point, with the atoms relaxed from where r²SCAN left them after a search in PBEsol, and corrected for its size, with r²SCAN's changes of energy in a larger supercell of 200 atoms", "program": "VASP 6.6.1, with our DFT code for the band gap and the permittivities, and pydefect 0.10.1 for the correction", "known_error": "Only two deep acceptors' levels were checked, which were 0.06 and 0.13 eV deeper than measured; those tests had no larger supercell and no relaxation in the hybrid."}, "notes": ["The remaining notes are on the crystal's structure and ground state.", "The gap in r²SCAN is typically 20 to 30% too narrow, by our tests.", "With spin–orbit coupling a gap in r²SCAN is usually too narrow, so it needn't be nearer the real one than the gap without."], "caution": "Some of these results are doubtful; see the notes after them.", "values": {"host_band_gap_eV": 5.86, "stable_charges": [3, 2, 0, -1], "further_charges_may_be_stable": true, "transition_levels": [{"charges": "+3/+2", "above_valence_band_eV": 1.28, "below_conduction_band_eV": 4.58}, {"charges": "+2/0", "above_valence_band_eV": 1.87, "below_conduction_band_eV": 3.99}, {"charges": "0/-1", "above_valence_band_eV": 2.2, "below_conduction_band_eV": 3.66}], "capture_of_a_carrier": {"charge_before": 0, "captures": "electron", "zero_phonon_line_eV": 3.66, "relaxation_energy_eV": 1.2, "mean_phonon_energy_meV": 52, "huang_rhys_factor": 23.1, "classical_barrier_to_nonradiative_capture_eV": 1.26, "emission_peak_if_radiative_eV": 2.46, "emission_width_at_300_K_eV": 0.67}}, "structure": {"cell": {"a": 5.798, "b": 8.164, "c": 5.768}, "sites": [["Sr", "4c", 0.0264, 0.25, 0.4943], ["Hf", "4a", 0, 0, 0], ["O", "4c", 0.4849, 0.25, 0.5694], ["O", "8d", 0.2176, 0.5365, 0.7175]], "relaxed_in": "r²SCAN", "starting_structure": "a calculated one from the Materials Project"}, "ground_state": {"method": "r²SCAN", "program": "our DFT code", "energy_above_hull_meV_per_atom": 0, "magnetic_order": "none"}, "notes_on_the_results": {"notes": ["Charges from +3 to −1 were calculated, in a supercell of 80 atoms whose images lie 11.5 Å apart. There, at one mean-value k-point, away from Γ, VASP relaxed 80 defect structures with PBEsol, and then, with r²SCAN, the best at each charge that the defect held. A relaxation stops, often at its first step in the second functional, once it is predicted to gain under 4 meV more in the first or 8 meV in the second, and that gain is counted. One that runs out of steps may have up to 50 meV left. The size correction (after Kumagai and Oba) uses a static permittivity of 27 to 31 by axis. Each of two sites of O had its own search through the charges. The numbers here are for the site O2, on which the defect costs least in r²SCAN, to within 0.05 eV, at a charge of 0.", "VASP then relaxed the perfect cell and five of the defect's structures in HSE06, on the same lattice. The perfect cell's atoms hardly moved. The valence-band top is the perfect cell's highest level, moved by r²SCAN's step from its k-point to the true top, and the gap of 5.9 eV is HSE06's by our DFT code. These values leave out spin–orbit coupling, which narrows the ground state's gap by 0.11 eV.", "With r²SCAN, VASP also relaxed the states that are stable or nearly so in a larger supercell, of 200 atoms whose images lie 15.3 Å apart, and corrected them likewise. That changed their energies by −0.12 eV at +3, −0.01 eV at +2, −0.03 eV at +1, 0.00 eV at 0 and 0.00 eV at −1. HSE06 wasn't run in that cell, and its energies at those charges are given the same changes. A still larger cell might move a level by up to as much again, either way.", "As the Fermi level rises through the gap, the defect's charge goes from +3 to +2, then 0, then −1. (+3/+2) lies 1.28 eV above the valence-band top and 4.58 eV below the conduction-band bottom. (+2/0) lies 1.87 eV above the valence-band top and 3.99 eV below the conduction-band bottom. It takes more than one electron at once (negative U), and there the charge +1 lies 0.21 eV higher. (0/−1) lies 2.20 eV above the valence-band top and 3.66 eV below the conduction-band bottom.", "Counting from the valence-band top, the study from r²SCAN's energies, in the same gap, has (+3/+2) at 1.12 eV; (+2/0) at 1.71 eV; (0/−1) at 2.23 eV.", "At a charge of −1, it has 2 Hf at 2.03 Å and 1 Sr at 2.59 Å, where O had 2 Hf at 2.08 Å and 1 Sr at 2.56 Å. At a charge of 0, with one unpaired electron and 75% of the atoms' spin on one N, it has 2 Hf at 2.14 Å and 2 Sr at 2.65 to 2.78 Å, where O had 2 Hf at 2.08 Å and 2 Sr at 2.56 to 2.79 Å. At a charge of +2, with one unpaired electron and 63% of the atoms' spin on one N, it has 1 O at 1.38 Å and 1 Hf at 2.20 Å, where O had 2 Hf at 2.08 Å and 1 Sr at 2.56 Å (of which 1 Sr is now 2.98 Å away and 1 Hf is now 2.28 Å away), and lies 0.4 Å off the site, and one O atom has moved 1.3 Å towards the defect's site. At a charge of +3, it has 2 O at 1.48 Å, 1 Hf at 2.06 Å and 1 Sr at 2.44 Å, where O had 2 Hf at 2.08 Å and 1 Sr at 2.56 Å (of which 1 Hf is now 4.03 Å away), and lies 1.9 Å off the site.", "The defect's own relaxation in HSE06 gained 0.01 eV at +3, 0.01 eV at +2, 0.01 eV at +1, 0.01 eV at 0 and 0.00 eV at −1.", "At a charge of 0 the defect can capture an electron from the conduction-band bottom, which frees 3.66 eV. The atoms then move, by 2.8 amu^½ Å in mass-weighted distance, and give 1.20 eV to phonons, so the emission peaks at 2.46 eV. Of that relaxation, 0.40 eV is the correction for the cell's size, mostly for the ions' polarisation beyond it. The motion and its forces are only those within the cell. By the forces that set off that motion, the phonons' mean energy is 52 meV, and so the Huang–Rhys factor is 23. That makes the band 0.59 eV wide at half its height in the cold, and 0.67 eV at 300 K. The two states' parabolas cross 1.3 eV up, which is the classical barrier to capture without light. Any error in HSE06's gap passes into these energies. Stiff modes rule the phonons' mean energy, so the Huang–Rhys factor is a lower bound. In our one test, HSE06 put the emission of C in GaN 0.6 eV too low.", "The levels on the other site are only for information, and are from r²SCAN's energies in the first supercell, counted from HSE06's valence-band top. On O1 it costs 0.04 eV more in mid-gap, and has (+3/+2) at 1.11 eV; (+2/+1) at 1.66 eV; (+1/0) at 1.67 eV; (0/−1) at 2.26 eV.", "No charge more positive than +3 was calculated, though it may reach one, so a level may be missing. Only the nearest neighbours are listed, so longer bonds may be left out. An element's sites are numbered in the order in which the structure lists them.", "In r²SCAN another spin lay about as low at a charge of +3. The hybrid wasn't run with that spin, so such a charge may be more stable than it seems here.", "HSE06 often makes so wide a gap too narrow, by a few tenths of an eV or, in the widest, by over 2 eV, so levels may lie further from one edge or both than is given, and one just inside the true gap may be missed."]}, "run_times": {"this_property": ["Our DFT code, r²SCAN single point (20 atoms, 36 k-points): 7 s on 4 vCPUs (AMD EPYC 9R45).", "Our DFT code, HSE06 single point with band energies (20 atoms, 24 k-points, bands at 5 k-points): 2.0 min on 16 vCPUs (AMD EPYC).", "Our DFT code, r²SCAN single point with band energies (20 atoms, 64 k-points, bands at 4 k-points): 17 s on 4 vCPUs (AMD EPYC).", "Our DFT code, r²SCAN DFPT Γ-point phonons, permittivity and Born charges with their ground state (20 atoms, 36 k-points, further k-points of its own for the field's response): 66 s on 16 vCPUs (AMD EPYC).", "pydefect, finite-size charge corrections, 93 runs: 2 to 4 s each on 4 vCPUs, summing to 3.7 min.", "Its runs, timed or not, include those on the perfect crystal, and the semilocal search for the defect's structures."]}}